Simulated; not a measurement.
{"formula": "C10H24GaN3", "space_group": "P-1", "property": "orbital make-up of the electronic states", "method": {"name": "r²SCAN+rVV10, with Löwdin's projections of the states", "program": "our DFT code", "known_error": "In our tests on 61 crystals, our DFT code and VASP agreed within 0.05 eV on a centre and 1 point on a share nine times in ten, but another choice of orbitals often changes a share by 10 to 60% of itself, and typically moves a centre by 0.1 eV, or by 0.3 for an early metal's d and 0.7 for a metal's p."}, "notes": ["Our DFT code projects the states on free atoms' orbitals, made orthogonal by Löwdin's method, and our own script averages over energy, so counts and shares are approximate.", "A shell's centre is the mean energy of the middle 80% of its filled states, over all its element's atoms, and its marks are the means around their 10% and 90% points. Its count includes its share of the bonds, so a formally empty shell has one too.", "Energies are from the valence-band top, and states are counted down to −12 eV, or −17 for Ga 4s. A shell may have gaps between its marks, so its centre is a mean and needn't be a level. Weight in a distant band can pull a mark far out, and the centre too.", "The shares of the highest filled and the lowest empty state are means over any states that are degenerate with them. Those within 0.3 eV can differ, since a flatter band nearby can outweigh that state.", "The remaining notes are on the crystal's structure and ground state.", "In a crystal of molecules, the gap in r²SCAN+rVV10 was typically 35 to 45% narrower than by G₀W₀ in our tests."], "caution": "Some of these results are doubtful; see the notes after them.", "structure": {"cell": {"a": 8.336, "b": 9.173, "c": 9.502, "alpha": 69.36, "beta": 64.16, "gamma": 72.33}, "sites": [["N", "2i", 0.0438, 0.3481, 0.3958], ["N", "2i", 0.2316, 0.1086, 0.3159], ["N", "2i", 0.2285, 0.1546, 0.5516], ["H", "2i", 0.0305, 0.0007, 0.6691], ["H", "2i", 0.052, 0.0949, 0.793], ["H", "2i", 0.0924, 0.2913, 0.1827], ["H", "2i", 0.1079, 0.8401, 0.4728], ["H", "2i", 0.1179, 0.4548, 0.8948], ["H", "2i", 0.1463, 0.2541, 0.9119], ["H", "2i", 0.1902, 0.6841, 0.6127], ["H", "2i", 0.1837, 0.7091, 0.9243], ["H", "2i", 0.2201, 0.6537, 0.4277], ["H", "2i", 0.2225, 0.9391, 0.7251], ["H", "2i", 0.2448, 0.7645, 0.142], ["H", "2i", 0.2536, 0.3844, 0.4323], ["H", "2i", 0.2787, 0.3413, 0.1898], ["H", "2i", 0.2649, 0.0574, 0.1058], ["H", "2i", 0.3072, 0.5173, 0.9641], ["H", "2i", 0.3487, 0.5674, 0.1881], ["H", "2i", 0.3963, 0.9192, 0.2169], ["H", "2i", 0.3996, 0.479, 0.6426], ["H", "2i", 0.3931, 0.9671, 0.4496], ["H", "2i", 0.4165, 0.6804, 0.8856], ["H", "2i", 0.4178, 0.2824, 0.6439], ["H", "2i", 0.4508, 0.3231, 0.7971], ["H", "2i", 0.4511, 0.1575, 0.3368], ["H", "2i", 0.4614, 0.1053, 0.096], ["Ga", "2i", 0.0027, 0.4049, 0.7074], ["C", "2i", 0.1288, 0.7121, 0.5234], ["C", "2i", 0.1265, 0.0423, 0.6904], ["C", "2i", 0.1419, 0.3178, 0.5091], ["C", "2i", 0.1651, 0.276, 0.2604], ["C", "2i", 0.1668, 0.3687, 0.8227], ["C", "2i", 0.243, 0.6451, 0.1431], ["C", "2i", 0.2902, 0.6378, 0.9708], ["C", "2i", 0.3368, 0.0924, 0.4125], ["C", "2i", 0.3447, 0.0446, 0.1765], ["C", "2i", 0.369, 0.363, 0.7217]], "relaxed_in": "r²SCAN+rVV10", "starting_structure": "a measured one from the Crystallography Open Database"}, "values": {"filled_shells": {"N 2p": {"electrons_per_atom": 3.4, "centre_eV": -4.35, "lower_mark_eV": -8.9, "upper_mark_eV": -0.2}, "H 1s": {"electrons_per_atom": 0.7, "centre_eV": -5.37, "lower_mark_eV": -10.1, "upper_mark_eV": -2.2}, "Ga 4s": {"electrons_per_atom": 0.9, "centre_eV": -5.49, "lower_mark_eV": -11.3, "upper_mark_eV": -3.0}, "Ga 4p": {"electrons_per_atom": 1.3, "centre_eV": -2.12, "lower_mark_eV": -8.5, "upper_mark_eV": -0.4}, "C 2p": {"electrons_per_atom": 3.1, "centre_eV": -5.01, "lower_mark_eV": -8.4, "upper_mark_eV": -1.9}}, "shares_within_0.3_eV_of_the_valence_band_top_percent": {"N 2p": 70, "H 1s": 13, "C 2p": 9, "Ga 4p": 2, "the rest": 6}, "shares_within_0.3_eV_of_the_conduction_band_bottom_percent": {"H 1s": 38, "C 2p": 10, "Ga 4p": 2, "N 2p": 2, "the rest": 48}, "shares_of_the_highest_filled_state_percent": {"N 2p": 68, "H 1s": 14, "C 2p": 10, "Ga 4p": 2, "the rest": 5}, "shares_of_the_lowest_empty_state_percent": {"H 1s": 39, "C 2p": 10, "N 2p": 1, "Ga 4p": 1, "Ga 4s": 1, "the rest": 47}}, "ground_state": {"method": "r²SCAN+rVV10", "program": "our DFT code", "energy_above_hull_meV_per_atom": 160, "magnetic_order": "none"}, "notes_on_the_results": {"notes": ["What a shell has below the lowest energy that is counted, as in the 2s bands of N, O and F, is left out, so its count can be short. That limit may run through a band here, so the marks and centres of H 1s may depend on it.", "The rest of the states lies in shells that aren't named, such as most elements' outer s, or in no orbital, as between the atoms. At the conduction-band bottom it is so large that the named shells are a poor description.", "The remaining notes are on the crystal's structure and ground state.", "Its volume ends 6% smaller than in the measured structure from which it began. The calculation leaves out thermal and zero-point expansion."]}, "run_times": {"this_property": ["Our DFT code, r²SCAN+rVV10 single point with density of states (76 atoms, 36 k-points, 392-point k-mesh for the density of states): 3.1 min on 16 vCPUs (AMD EPYC)."]}}